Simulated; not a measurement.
{"formula": "Sr4MgTi3O12", "space_group": "Im-3m", "property": "Bader charges", "method": {"name": "r²SCAN, with Bader's analysis of the density", "program": "our DFT code", "known_error": "In our tests on over 100 crystals, our DFT code's and VASP's mean charges of an element differed by 0.01 e in the median, and by about 0.3 e at most, in perchlorates, where our DFT code's match a calculation with all the electrons."}, "notes": ["A Bader charge is not an oxidation state: in a salt it's usually smaller, and in an alloy it also counts how the atoms share the space.", "Our own script averages the atoms' charges, and gives any maximum of the density on a bond between two like atoms of a non-metal or metalloid to those atoms.", "Electrons between the atoms, as in an electride, count as an atom's unless the density has a maximum there.", "The remaining notes are on the crystal's structure and ground state.", "r²SCAN can give a metal moments that are too large, or that the real one lacks, and can choose the wrong order."], "caution": "The crystal's structure or ground state is in some doubt; see the notes after the results.", "structure": {"cell": {"a": 7.869}, "sites": [["Sr", "8c", 0.25, 0.25, 0.25], ["Mg", "2a", 0, 0, 0], ["Ti", "6b", 0, 0.5, 0.5], ["O", "12d", 0.25, 0, 0.5], ["O", "12e", 0.2584, 0, 0]], "relaxed_in": "r²SCAN", "starting_structure": "a calculated one from the Alexandria database"}, "values": {"mean_charges_e": {"Sr": 1.64, "Mg": 1.75, "Ti": 2.33, "O": -1.27}, "mean_basin_volumes_Å3": {"Sr": 15.8, "Mg": 4.3, "Ti": 6.6, "O": 13.0}}, "ground_state": {"method": "r²SCAN", "program": "our DFT code", "energy_above_hull_meV_per_atom": 81, "magnetic_order": "ferromagnetic", "kind_of_order_is_decided_in_this_method": false}, "notes_on_the_results": {"notes": ["The remaining notes are on the crystal's structure and ground state.", "The magnetic order is undecided, since a rougher run with opposed spins, which are slight within the atomic spheres, ended near or below parallel spins and wasn't followed up.", "The ground state's Fermi level lies about 0.4 eV below a gap of about 2.8 eV, with 2 holes between them for every 20 atoms. The crystal's carriers and moments are those of holes in its anions' p bands. A functional without exact exchange spreads such holes too far, and so can a hybrid on the same symmetric structure. A real crystal would probably trap them, on single anions or in bonds between two, and not be a magnetic metal."]}, "run_times": {"this_property": ["Our DFT code, r²SCAN single point with Bader charges (20 atoms, 8×8×8 k-mesh, spin-polarised): 19 s on 16 vCPUs (AMD EPYC)."]}}